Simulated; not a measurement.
{"formula": "Ga2MoO4(SeO3)2", "space_group": "Pnma", "property": "phonon spectrum", "method": {"name": "harmonic phonons by finite displacements in r²SCAN", "program": "The DFT code for the forces and phonopy 4.13 for the interpolation, with our own scripts for the force constants and sums", "known_error": "In our tests of r²SCAN on insulators without moments, the highest optical frequency at Γ, without any longitudinal shift, was typically 1.3% from the measured one (91 crystals) and the entropy at 298 K 1.2% (62), with nine in ten within about 6 and 4%, but one soft polar mode was 30% too low."}, "notes": ["The force constants are from frozen waves at 8 distinct wavevectors, on a superlattice that is at least 12 Å across.", "The LO–TO splitting is from Born charges and ε∞ found by perturbation theory with r²SCAN.", "The sums over the modes are given whether or not the crystal survives to each temperature, and leave out anharmonicity and thermal expansion.", "An instability between the calculated wavevectors could be missed, as could a weak one to a uniform strain.", "The Debye temperature is that of a Debye spectrum with the same mean frequency, and can lie far from the usual one, which rests on the sound waves.", "The dispersion's lines are in the reciprocal axes of the conventional cell, and run from Γ up to the wave that doubles the primitive cell. A point with * is interpolated, which is least sure for the lowest branches, and can make a real mode imaginary. At ζ = 0 the longitudinal modes have their shift for that direction. Only the lowest and the highest modes are listed, and … stands for the rest.", "Wavevectors q are in the reciprocal axes of the conventional cell.", "The remaining notes are on the crystal's structure and ground state.", "In a wide-gap oxide of Ti, V, Nb, Ta, Mo or W, the gap in r²SCAN is typically 0 to 15% below the measured edge of absorption, by our tests."], "structure": {"cell": {"a": 8.802, "b": 6.034, "c": 15.056}, "sites": [["Ga", "8d", 0.0025, 0.0061, 0.1478], ["Mo", "4c", 0.333, 0.25, 0.1634], ["Se", "4c", 0.2723, 0.25, 0.4931], ["Se", "4c", 0.3109, 0.25, 0.8076], ["O", "4c", 0.1101, 0.25, 0.7991], ["O", "4c", 0.1314, 0.25, 0.1101], ["O", "4c", 0.4051, 0.25, 0.5813], ["O", "4c", 0.4094, 0.25, 0.28], ["O", "8d", 0.0838, 0.5268, 0.6147], ["O", "8d", 0.1619, 0.5285, 0.9364], ["O", "8d", 0.161, 0.5285, 0.2395]], "relaxed_in": "r²SCAN", "starting_structure": "a measured one from the Crystallography Open Database"}, "values": {"has_imaginary_modes": false, "highest_frequency_cm-1": 997, "optical_frequencies_at_gamma_cm-1": [26, 55, 70, 72, 74, 81, 86, 87, 88, 92, 92, 93, 102, 106, 106, 109, 117, 122, 129, 130, 131, 136, 136, 143, 144, 145, 145, 147, 147, 150, 150, 155, 156, 156, 157, 165, 170, 170, 173, 178, 182, 182, 186, 187, 187, 188, 188, 188, 195, 198, 206, 206, 207, 210, 211, 218, 218, 221, 228, 228, 234, 235, 237, 241, 246, 248, 250, 251, 253, 270, 271, 277, 279, 283, 286, 289, 289, 294, 296, 310, 313, 323, 330, 332, 332, 341, 342, 342, 343, 344, 346, 361, 366, 371, 371, 373, 373, 381, 381, 393, 395, 396, 398, 409, 414, 419, 420, 422, 427, 427, 429, 429, 431, 442, 444, 447, 462, 465, 467, 469, 474, 477, 479, 490, 490, 492, 502, 506, 507, 513, 513, 516, 523, 525, 529, 540, 541, 567, 571, 583, 590, 614, 618, 653, 660, 668, 709, 712, 723, 723, 727, 727, 728, 760, 767, 770, 775, 775, 776, 778, 778, 823, 823, 826, 862, 868, 869, 877, 883, 935, 937, 940, 943, 989, 992, 994, 997], "frequencies_at_zone_boundary_cm-1": {"q = (0, 0, 1/2)": [19, 19, 34, 34, 41, 41, 73, 73, 87, 87, 90, 90, 96, 96, 102, 102, 102, 102, 108, 108, 130, 130, 134, 134, 139, 139, 140, 140, 145, 145, 147, 147, 151, 151, 151, 151, 160, 160, 168, 168, 174, 174, 180, 180, 184, 184, 185, 185, 188, 188, 192, 192, 205, 205, 206, 206, 210, 210, 218, 218, 226, 226, 235, 235, 242, 242, 245, 245, 247, 247, 251, 251, 272, 272, 279, 279, 287, 287, 291, 291, 299, 299, 313, 313, 326, 326, 332, 332, 342, 342, 343, 343, 346, 346, 364, 364, 371, 371, 376, 376, 378, 378, 396, 396, 396, 396, 411, 411, 421, 421, 426, 426, 427, 427, 432, 432, 442, 442, 463, 463, 468, 468, 475, 475, 483, 483, 488, 488, 499, 499, 507, 507, 513, 513, 519, 519, 528, 528, 540, 540, 569, 569, 586, 586, 624, 624, 655, 655, 691, 691, 723, 723, 727, 727, 742, 742, 766, 766, 772, 772, 776, 776, 778, 778, 823, 823, 863, 863, 869, 869, 883, 883, 936, 936, 942, 942, 992, 992, 996, 996], "q = (1/2, 0, 1/2)": [29, 29, 53, 53, 68, 68, 68, 68, 78, 78, 86, 86, 90, 90, 93, 93, 112, 112, 118, 118, 121, 121, 122, 122, 134, 134, 137, 137, 142, 142, 148, 148, 150, 150, 152, 152, 161, 161, 162, 162, 174, 174, 175, 175, 183, 183, 190, 190, 192, 192, 204, 204, 207, 207, 209, 209, 210, 210, 217, 217, 224, 224, 234, 234, 236, 236, 245, 245, 248, 248, 251, 251, 269, 269, 274, 274, 280, 280, 288, 288, 300, 300, 306, 306, 330, 330, 331, 331, 351, 351, 354, 354, 359, 359, 364, 364, 368, 368, 372, 372, 374, 374, 398, 398, 402, 402, 402, 402, 421, 421, 423, 423, 423, 423, 424, 424, 444, 444, 463, 463, 467, 467, 468, 468, 478, 478, 490, 490, 508, 508, 512, 512, 513, 513, 521, 521, 534, 534, 534, 534, 584, 584, 588, 588, 632, 632, 648, 648, 709, 709, 724, 724, 725, 725, 728, 728, 766, 766, 776, 776, 776, 776, 777, 777, 831, 831, 833, 833, 868, 868, 881, 881, 936, 936, 942, 942, 992, 992, 997, 997], "q = (1/2, 0, 0)": [38, 38, 52, 52, 58, 58, 71, 71, 80, 80, 87, 87, 91, 91, 95, 95, 111, 111, 113, 113, 121, 121, 126, 126, 131, 131, 141, 141, 141, 141, 146, 146, 152, 152, 153, 153, 156, 156, 166, 166, 173, 173, 177, 177, 182, 182, 190, 190, 192, 192, 203, 203, 206, 206, 210, 210, 211, 211, 217, 217, 223, 223, 234, 234, 238, 238, 244, 244, 248, 248, 251, 251, 269, 269, 276, 276, 278, 278, 287, 287, 300, 300, 307, 307, 326, 326, 335, 335, 349, 349, 356, 356, 359, 359, 364, 364, 368, 368, 373, 373, 376, 376, 398, 398, 400, 400, 404, 404, 418, 418, 421, 421, 423, 423, 427, 427, 444, 444, 463, 463, 467, 467, 468, 468, 478, 478, 490, 490, 506, 506, 513, 513, 514, 514, 521, 521, 533, 533, 535, 535, 579, 579, 595, 595, 619, 619, 666, 666, 709, 709, 724, 724, 725, 725, 726, 726, 756, 756, 776, 776, 777, 777, 779, 779, 827, 827, 837, 837, 868, 868, 881, 881, 936, 936, 942, 942, 992, 992, 997, 997], "q = (1/2, 1/2, 1/2)": [66, 66, 66, 66, 79, 79, 79, 79, 88, 88, 88, 88, 90, 90, 90, 90, 106, 106, 106, 106, 131, 131, 131, 131, 134, 134, 134, 134, 150, 150, 150, 150, 156, 156, 156, 156, 170, 170, 170, 170, 181, 181, 181, 181, 188, 188, 188, 188, 200, 200, 200, 200, 218, 218, 218, 218, 226, 226, 226, 226, 236, 236, 236, 236, 241, 241, 241, 241, 248, 248, 248, 248, 256, 256, 256, 256, 268, 268, 268, 268, 301, 301, 301, 301, 316, 316, 316, 316, 339, 339, 339, 339, 363, 363, 363, 363, 373, 373, 373, 373, 388, 388, 388, 388, 402, 402, 402, 402, 418, 418, 418, 418, 433, 433, 433, 433, 438, 438, 438, 438, 474, 474, 474, 474, 490, 490, 490, 490, 507, 507, 507, 507, 525, 525, 525, 525, 536, 536, 536, 536, 593, 593, 593, 593, 614, 614, 614, 614, 697, 697, 697, 697, 732, 732, 732, 732, 780, 780, 780, 780, 796, 796, 796, 796, 832, 832, 832, 832, 858, 858, 858, 858, 963, 963, 963, 963, 989, 989, 989, 989], "q = (1/2, 1/2, 0)": [68, 68, 68, 68, 75, 75, 75, 75, 87, 87, 87, 87, 93, 93, 93, 93, 105, 105, 105, 105, 131, 131, 131, 131, 132, 132, 132, 132, 151, 151, 151, 151, 157, 157, 157, 157, 170, 170, 170, 170, 180, 180, 180, 180, 189, 189, 189, 189, 200, 200, 200, 200, 219, 219, 219, 219, 226, 226, 226, 226, 236, 236, 236, 236, 241, 241, 241, 241, 249, 249, 249, 249, 255, 255, 255, 255, 269, 269, 269, 269, 302, 302, 302, 302, 314, 314, 314, 314, 339, 339, 339, 339, 363, 363, 363, 363, 373, 373, 373, 373, 388, 388, 388, 388, 402, 402, 402, 402, 418, 418, 418, 418, 432, 432, 432, 432, 439, 439, 439, 439, 474, 474, 474, 474, 490, 490, 490, 490, 507, 507, 507, 507, 525, 525, 525, 525, 536, 536, 536, 536, 593, 593, 593, 593, 614, 614, 614, 614, 697, 697, 697, 697, 732, 732, 732, 732, 779, 779, 779, 779, 796, 796, 796, 796, 832, 832, 832, 832, 858, 858, 858, 858, 963, 963, 963, 963, 989, 989, 989, 989], "q = (0, 1/2, 1/2)": [69, 69, 72, 72, 76, 76, 79, 79, 84, 84, 88, 88, 92, 92, 94, 94, 98, 98, 112, 112, 124, 124, 127, 127, 138, 138, 144, 144, 152, 152, 155, 155, 159, 159, 161, 161, 169, 169, 170, 170, 173, 173, 181, 181, 183, 183, 190, 190, 192, 192, 205, 205, 213, 213, 218, 218, 220, 220, 223, 223, 228, 228, 233, 233, 236, 236, 245, 245, 248, 248, 256, 256, 260, 260, 262, 262, 268, 268, 273, 273, 285, 285, 311, 311, 317, 317, 318, 318, 334, 334, 339, 339, 362, 362, 363, 363, 373, 373, 375, 375, 384, 384, 385, 385, 394, 394, 418, 418, 420, 420, 425, 425, 431, 431, 433, 433, 440, 440, 442, 442, 470, 470, 480, 480, 483, 483, 495, 495, 505, 505, 509, 509, 513, 513, 521, 521, 530, 530, 546, 546, 570, 570, 598, 598, 608, 608, 651, 651, 672, 672, 705, 705, 717, 717, 750, 750, 777, 777, 785, 785, 787, 787, 807, 807, 826, 826, 834, 834, 857, 857, 857, 857, 960, 960, 972, 972, 987, 987, 990, 990], "q = (0, 1/2, 0)": [71, 71, 75, 75, 75, 75, 76, 76, 84, 84, 86, 86, 91, 91, 93, 93, 99, 99, 112, 112, 122, 122, 129, 129, 139, 139, 146, 146, 153, 153, 154, 154, 159, 159, 161, 161, 168, 168, 169, 169, 174, 174, 176, 176, 189, 189, 190, 190, 190, 190, 206, 206, 214, 214, 217, 217, 220, 220, 226, 226, 226, 226, 233, 233, 235, 235, 244, 244, 251, 251, 254, 254, 260, 260, 261, 261, 268, 268, 273, 273, 286, 286, 312, 312, 313, 313, 322, 322, 334, 334, 339, 339, 362, 362, 364, 364, 373, 373, 374, 374, 382, 382, 388, 388, 394, 394, 419, 419, 419, 419, 425, 425, 431, 431, 432, 432, 441, 441, 442, 442, 474, 474, 474, 474, 484, 484, 495, 495, 505, 505, 509, 509, 513, 513, 518, 518, 538, 538, 540, 540, 570, 570, 601, 601, 601, 601, 653, 653, 678, 678, 698, 698, 720, 720, 750, 750, 776, 776, 784, 784, 788, 788, 807, 807, 826, 826, 834, 834, 857, 857, 857, 857, 960, 960, 972, 972, 987, 987, 990, 990]}, "dispersion_cm-1": {"(ζ, 0, 0)": {"ζ = 0": [0, 0, 0, 26, 55, 70, 72, 74, 82, 86, 87, 88, 92, 92, 93, 103, 106, 106, "…", 943, 989, 994, 997, 997], "ζ = 1/4*": [19, 28, 33, 47, 61, 66, 67, 72, 74, 86, 88, 89, 90, 91, 94, "…", 943, 990, 994, 997, 997], "ζ = 1/2": [38, 38, 52, 52, 58, 58, 71, 71, 80, 80, 87, 87, 91, 91, 95, 95, 111, 111, 113, 113, 121, 121, 126, 126, 131, 131, 141, 141, 141, 141, "…", 881, 881, 936, 936, 942, 942, 992, 992, 997, 997]}, "(0, ζ, 0)": {"ζ = 0": [0, 0, 0, 26, 55, 70, 72, 74, 81, 86, 87, 88, 92, 92, 93, 103, 106, 106, "…", 972, 989, 992, 994, 997], "ζ = 1/4*": [42, 42, 50, 61, 62, 64, 72, 81, 84, 87, 87, 91, 93, 98, 99, "…", 973, 988, 990, 993, 993], "ζ = 1/2": [71, 71, 75, 75, 75, 75, 76, 76, 84, 84, 86, 86, 91, 91, 93, 93, 99, 99, 112, 112, 123, 123, 129, 129, 139, 139, 146, 146, 153, 153, "…", 857, 857, 960, 960, 972, 972, 987, 987, 990, 990]}, "(0, 0, ζ)": {"ζ = 0": [0, 0, 0, 26, 55, 70, 72, 74, 81, 86, 87, 88, 92, 92, 93, 103, 106, 106, "…", 943, 992, 994, 994, 997], "ζ = 1/4*": [11, 17, 21, 25, 48, 59, 72, 74, 86, 86, 87, 91, 94, 94, 94, "…", 943, 992, 993, 995, 997], "ζ = 1/2": [19, 19, 34, 34, 41, 41, 73, 73, 87, 87, 90, 90, 96, 96, 102, 102, 102, 102, 108, 108, 129, 129, 134, 134, 139, 139, 139, 139, 145, 145, "…", 883, 883, 936, 936, 942, 942, 992, 992, 996, 996]}}, "density_of_states": {"bin_width_cm-1": 50, "percent_of_modes": [1, 8, 9, 11, 11, 6, 6, 8, 8, 5, 6, 2, 2, 1, 3, 4, 3, 2, 1, 4]}, "mean_frequency_cm-1": 390, "mean_frequency_by_element_cm-1": {"Ga": 226, "Mo": 278, "Se": 264, "O": 460}, "debye_temperature_of_the_mean_frequency_K": 749, "widest_gap_cm-1": 46, "branch_groups": [{"branches": 140, "range_cm-1": [0, 553], "kinetic_energy_percent": {"O": 61, "Ga": 17, "Se": 15}}, {"branches": 24, "range_cm-1": [567, 811], "kinetic_energy_percent": {"O": 88}}, {"branches": 8, "range_cm-1": [822, 889], "kinetic_energy_percent": {"O": 90}}, {"branches": 4, "range_cm-1": [935, 974], "kinetic_energy_percent": {"O": 82, "Mo": 18}}, {"branches": 4, "range_cm-1": [987, 997], "kinetic_energy_percent": {"O": 90}}], "zero_point_energy_meV_per_atom": 72.6, "vibrational_free_energy_meV_per_atom": {"50 K": 72, "100 K": 71, "200 K": 62, "298 K": 45, "600 K": -39, "1000 K": -206}, "vibrational_entropy_J_per_K_mol_atoms": {"50 K": 1.4, "100 K": 5.0, "200 K": 12.7, "298 K": 19.2, "600 K": 33.8, "1000 K": 45.7}, "isochoric_heat_capacity_J_per_K_mol_atoms": {"50 K": 3.0, "100 K": 7.8, "200 K": 14.5, "298 K": 18.3, "600 K": 22.7, "1000 K": 24.1}, "isochoric_specific_heat_at_298_K_J_per_g_K": 0.496, "mean_on_site_force_constant_N_per_m": {"Ga": 266, "Mo": 868, "Se": 525, "O": 257}, "rms_displacement_along_one_axis_at_298_K_Å": {"Ga": 0.08, "Mo": 0.085, "Se": 0.079, "O": 0.101}, "rms_displacement_along_one_axis_at_0_K_Å": {"Ga": 0.038, "Mo": 0.037, "Se": 0.037, "O": 0.059}, "rms_displacement_by_axis_at_298_K_Å": {"Ga": {"a": 0.083, "b": 0.066, "c": 0.09}, "Mo": {"a": 0.081, "b": 0.092, "c": 0.083}, "Se": {"a": 0.078, "b": 0.079, "c": 0.08}, "O": {"a": 0.105, "b": 0.093, "c": 0.105}}}, "ground_state": {"method": "r²SCAN", "program": "dft", "energy_above_hull_meV_per_atom": 0, "magnetic_order": "none"}, "notes_on_the_results": {"notes": ["The optical frequencies at Γ are without the shift of the longitudinal modes, which takes none above the highest.", "The zone's boundary is listed only where a wave doubles the cell. The softest mode there has 29% of its kinetic energy on O, 27% on Se, 25% on Ga and 18% on Mo, and moves the atoms mostly along a."]}, "run_times": {"this_property": ["r²SCAN single point, 223 runs: from 33 s (60 atoms, 32 k-points) to 2.2 min (120 atoms, 16 k-points) on 16 vCPUs, summing to 4.6 h.", "r²SCAN DFPT permittivity and Born charges with their ground state (60 atoms, 12 k-points, further k-points of its own for the field's response): 43 s on 16 vCPUs (AMD EPYC).", "phonopy, phonon spectrum and thermal properties from given force constants (60 atoms): 13 s on 4 vCPUs (AMD EPYC).", "phonopy, phonon density of states from given force constants (60 atoms): 4 s on 4 vCPUs (AMD EPYC).", "phonopy, phonon dispersion from given force constants (60 atoms): 2 s on 4 vCPUs (AMD EPYC).", "Together these used 74 vCPU-hours."]}}